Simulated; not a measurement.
{"film": "amorphous GeS₂", "guest": "Os", "method": "Plane-wave PAW DFT in our DFT code, at Γ, in fixed periodic cells with one added atom of the guest. Many starts were proposed by a learned potential, and r²SCAN found every structure here, with a cutoff of 330 eV, coarse grids and a held total spin. Energies are single points at those structures, with a free spin and the program's search for lower electronic states, in r²SCAN, r²SCAN+rVV10 and PBEsol at 570 eV, and in HSE06 and DD-PBE0 at 510 eV. (The cutoffs are smooth, and the program's warnings quote their upper ends, 10% higher.) Another method may prefer another site, spin or path than r²SCAN's. DD-PBE0 is PBE0 with 1/ε∞ of exact exchange, here 0.23. A full shell with a wide gap was tested for a magnetic state only in r²SCAN. There is no spin–orbit coupling, and no thermal or zero-point term. A cell's highest filled and lowest empty Kohn–Sham levels are given where they lie at the guest, shifted for its images, which can put them outside the gap.", "cells": "The film is modelled by 6 periodic cells, with no surface, which were chosen from 10 for a low energy and a wide gap. First a learned NEP potential quenched them from the melt at a median rate of about 0.5 K/ps under 0.3 GPa, and the learned PET-MAD-S 1.6 annealed those. r²SCAN, in an earlier build of our DFT code, then aged each by keeping whichever of over 100 local disturbances lowered it, and r²SCAN+rVV10 relaxed it to zero stress. This record uses 2 of them. ", "check_against_measurements": "We found no measured energy of solution or charge level to check these against. In As₂Se₃, cells with Cu, Ag or Au are stablest at −1 at mid-gap, while tracers of all three drift as about +1 in the real glass. In HSE06, +1 lies under 0.1 eV higher (4% of the gap or less). The guest's Bader charge is nearly the same at both, so the glass holds the two further electrons. Ten ions' bonds in silica, two silicate glasses and As₂Se₃ were a mean of 3.7% from those in X-ray absorption, and mostly too long, which missed our mark of 3%. The measured ions have compensating charges nearby, which these lack, and six are in a glass of another composition.", "known_errors": "Cells scatter by a median 0.14 eV, and in 10 trials another seed's first search moved the stablest energy by a mean of 0.15 eV (each about 6% of a typical one), and at worst by 0.65 eV. In cells four times as large, 9 energies at charge +1 moved by a mean of 0.02 eV (about 1%), 16 at +2 by 0.10 eV (2%), and 10 at higher charges by 0.25 eV (5%), and at worst by 0.53 eV. About a tenth of charged sites have a potential that is centred away from the guest, and can be further off. VASP's r²SCAN, at the same structures, differed from 21 energies of solution by a mean of 0.04 eV (1.5%). A search twice as hard found a site over 0.1 eV lower for 16 of 81 charges, and ended that much higher for 3. Real films have rarer and deeper sites, and other defects, than a few small cells do, and their density may differ.", "film_alone": {"atoms_in_a_cell": {"Ge": 34, "S": 68}, "density_g_per_cm3": 2.77, "r²SCAN_permittivity_at_Γ_as_a_median_of_three_cells": {"static": 6.29, "optical": 4.33}, "flaws_summed_over_these_cells": {"Ge with 2 bonds": 3, "Ge with 3 bonds": 2}}, "definitions": "An energy of solution is that of moving one atom from its own crystal (hcp Os, relaxed in each semilocal method on a dense mesh), or from the vacuum, to the lowest site found in a cell. Any electrons go to or from the middle of that method's gap. A real contact sets another Fermi level, and each eV higher adds the charge × 1 eV, so a negative energy needn't mean that the metal dissolves. A charge is the whole cell's, and needn't be the guest's oxidation state. Its images are corrected by Kumagai and Oba's scheme. Charges from −1 to +4 were tried. A learned potential relaxed over 100 starts in a cell, in its voids and its bonds, and at each charge r²SCAN relaxed the lowest few and some others. The guest replaces no atom, so a slow reaction with the film could end lower. A charge has values only if r²SCAN leaves no loose electron, hole or spin in the film in at least half of the cells, though the film's own bonds may take up or give a pair of electrons. A level under 0 or over the gap lies in a band. Two of the film's atoms count as bonded up to 0.33 Å over their covalent radii's sum, unless both are Si, Ge, B or P and they share two or more N, O or C neighbours. A bond is listed as broken or made only if their distance also changes by over 0.5 Å, and a metal's contacts with metals, Si or Ge aren't listed.", "stablest_charge_at_mid-gap": {"r²SCAN": "0", "r²SCAN+rVV10": "0", "PBEsol": "0", "HSE06": "0", "DD-PBE0": "0"}, "its_mean_energy_of_solution_eV": {"from_its_crystal": {"r²SCAN": 0.66, "r²SCAN+rVV10": 0.75, "PBEsol": 0.57}, "from_the_free_atom": {"r²SCAN": -7.43, "r²SCAN+rVV10": -7.81, "PBEsol": -8.9, "HSE06": -6.69, "DD-PBE0": -6.71}}, "references'_moments_μB": {"the_free_atom": 4.0}, "methods_agree_on": {"the_stablest_charge": true, "the_sign_from_its_crystal": true, "the_sign_from_the_free_atom": true}, "by_charge": {"−1": {"mean_from_its_crystal_eV": {"r²SCAN": 0.79, "r²SCAN+rVV10": 0.87, "PBEsol": 0.89}, "mean_from_the_free_atom_eV": {"r²SCAN": -7.3, "r²SCAN+rVV10": -7.69, "PBEsol": -8.58, "HSE06": -6.62, "DD-PBE0": -6.64}, "r²SCAN_lowest_sites": {"cell 1": {"from_its_crystal_eV": 0.73, "charge_correction_in_that_eV": 0.17, "film's_bonds_changed": {"broken": {"Ge–S": 2, "S–S": 2}, "made": {"Ge–S": 3}}, "neighbours_Å": "S 2.23, S 2.28, S 2.35, S 2.36, S 2.39", "guest's_Bader_charge_e": 0.81, "cell's_moment_μB": 1.0, "guest's_Hirshfeld_moment_μB": 0.54, "highest_filled_level": {"share_on_the_guest": 0.37}, "atoms_within_3.6_Å_of_the_guest_xyz": "S 1.36 -0.75 -1.59; S -1.52 1.58 -0.63; S 1.13 1.62 1.28; S -1.57 -1.58 -0.79; S 0.60 -1.69 1.58; Ge -0.43 3.02 0.61; Ge -1.49 -2.43 1.35; Ge 0.13 -2.59 -2.02"}, "cell 2": {"from_its_crystal_eV": 0.84, "charge_correction_in_that_eV": 0.2, "film's_bonds_changed": {"broken": {"Ge–S": 2, "S–S": 1}, "made": {"Ge–S": 2}}, "neighbours_Å": "S 2.25, S 2.36, S 2.36, Ge 2.40, S 2.46, S 2.60", "guest's_Bader_charge_e": 0.69, "cell's_moment_μB": 1.0, "guest's_Hirshfeld_moment_μB": 0.57, "highest_filled_level": {"share_on_the_guest": 0.42}, "lowest_empty_level": {"share_on_the_guest": 0.41}, "atoms_within_3.6_Å_of_the_guest_xyz": "S -0.70 0.07 2.14; S -2.21 -0.05 -0.84; S -0.21 -2.32 -0.41; Ge 2.39 -0.15 -0.16; S 0.00 2.45 -0.18; S 1.26 0.08 -2.27; Ge 1.42 2.27 -1.78"}}}, "0": {"mean_from_its_crystal_eV": {"r²SCAN": 0.66, "r²SCAN+rVV10": 0.75, "PBEsol": 0.57}, "mean_from_the_free_atom_eV": {"r²SCAN": -7.43, "r²SCAN+rVV10": -7.81, "PBEsol": -8.9, "HSE06": -6.69, "DD-PBE0": -6.71}, "r²SCAN_lowest_sites": {"cell 1": {"from_its_crystal_eV": 0.54, "film's_bonds_changed": {"broken": {"Ge–S": 2, "S–S": 2}, "made": {"Ge–S": 2}}, "neighbours_Å": "S 2.17, S 2.24, S 2.33, S 2.36, S 2.38", "guest's_Bader_charge_e": 0.89, "cell's_moment_μB": 0, "highest_filled_level": {"share_on_the_guest": 0.37}, "lowest_empty_level": {"share_on_the_guest": 0.37}, "atoms_within_3.6_Å_of_the_guest_xyz": "S 1.22 -0.70 -1.66; S -1.53 1.54 -0.53; S 1.06 1.58 1.35; S 0.42 -1.59 1.68; S -1.65 -1.54 -0.77; Ge -0.46 3.05 0.70; Ge -1.68 -2.35 1.39; Ge 0.00 -2.60 -2.03"}, "cell 2": {"from_its_crystal_eV": 0.78, "film's_bonds_changed": {"broken": {"S–S": 1}, "made": {"Ge–S": 1}}, "neighbours_Å": "S 2.20, S 2.23, S 2.33, S 2.39, S 2.42", "guest's_Bader_charge_e": 0.8, "cell's_moment_μB": 0, "lowest_empty_level": {"share_on_the_guest": 0.37}, "atoms_within_3.6_Å_of_the_guest_xyz": "S -0.82 -1.63 1.23; S 1.18 1.55 1.09; S -0.68 -0.14 -2.23; S -2.09 1.13 0.27; S 2.09 -1.19 -0.32; Ge 3.13 0.83 0.17; Ge -2.92 -0.70 1.49; Ge -2.69 0.83 -1.95"}}}, "+1": {"mean_from_its_crystal_eV": {"r²SCAN": 1.4, "r²SCAN+rVV10": 1.5, "PBEsol": 1.28}, "mean_from_the_free_atom_eV": {"r²SCAN": -6.69, "r²SCAN+rVV10": -7.07, "PBEsol": -8.18, "HSE06": -5.97, "DD-PBE0": -5.98}, "r²SCAN_lowest_sites": {"cell 1": {"from_its_crystal_eV": 1.59, "charge_correction_in_that_eV": 0.16, "film's_bonds_changed": {"broken": {"Ge–S": 2, "S–S": 2}, "made": {"Ge–S": 2}}, "neighbours_Å": "S 2.17, S 2.23, S 2.34, S 2.35, S 2.39", "guest's_Bader_charge_e": 0.9, "cell's_moment_μB": 1.0, "highest_filled_level": {"share_on_the_guest": 0.37}, "atoms_within_3.6_Å_of_the_guest_xyz": "S 1.22 -0.70 -1.65; S -1.53 1.54 -0.55; S 1.08 1.59 1.32; S 0.42 -1.56 1.71; S -1.65 -1.55 -0.74; Ge -0.45 3.04 0.68; Ge -1.67 -2.35 1.42; Ge 0.00 -2.60 -2.01"}, "cell 2": {"from_its_crystal_eV": 1.21, "charge_correction_in_that_eV": 0.23, "film's_bonds_changed": {"broken": {"S–S": 1}, "made": {"Ge–S": 1}}, "neighbours_Å": "S 2.21, S 2.26, S 2.28, S 2.40, S 2.42", "guest's_Bader_charge_e": 0.85, "cell's_moment_μB": 1.0, "guest's_Hirshfeld_moment_μB": 0.4, "highest_filled_level": {"share_on_the_guest": 0.26}, "lowest_empty_level": {"share_on_the_guest": 0.3}, "atoms_within_3.6_Å_of_the_guest_xyz": "S 1.20 1.59 0.96; S -0.92 -1.60 1.32; S -0.62 -0.04 -2.19; S -2.07 1.18 0.26; S 2.08 -1.19 -0.34; Ge 3.17 0.84 0.07; Ge -2.96 -0.56 1.51; Ge -2.65 0.92 -1.98"}}}, "+2": {"mean_from_its_crystal_eV": {"r²SCAN": 2.34, "r²SCAN+rVV10": 2.39, "PBEsol": 1.73}, "mean_from_the_free_atom_eV": {"r²SCAN": -5.74, "r²SCAN+rVV10": -6.18, "PBEsol": -7.73, "HSE06": -5.26, "DD-PBE0": -5.29}, "r²SCAN_lowest_sites": {"cell 1": {"from_its_crystal_eV": 2.5, "charge_correction_in_that_eV": 0.8, "film's_bonds_changed": "none", "neighbours_Å": "S 2.34, S 2.38, S 2.39, S 2.41, S 2.43, S 2.46", "guest's_Bader_charge_e": 0.77, "cell's_moment_μB": 0, "atoms_within_3.6_Å_of_the_guest_xyz": "S 1.30 -1.90 -0.44; S 1.04 -0.03 2.14; S -1.97 -0.67 1.17; S 1.76 1.26 -1.04; S -0.82 -0.10 -2.29; S -1.07 2.21 0.04; Ge 1.02 3.12 0.00; Ge -1.47 2.09 -2.23; Ge -0.94 -0.67 3.21; Ge 2.28 -2.01 1.68"}, "cell 2": {"from_its_crystal_eV": 2.19, "charge_correction_in_that_eV": 0.79, "film's_bonds_changed": "none", "neighbours_Å": "S 2.32, S 2.33, S 2.37, S 2.40, S 2.46, S 2.54", "guest's_Bader_charge_e": 0.77, "cell's_moment_μB": 0, "atoms_within_3.6_Å_of_the_guest_xyz": "S -2.26 0.05 0.52; S -0.17 -2.15 -0.87; S 0.29 -1.05 2.10; S 0.11 2.30 0.66; S -0.21 0.94 -2.26; S 2.51 -0.21 -0.29; Ge -2.26 2.36 0.48; Ge 0.63 2.92 -1.51; Ge -1.88 -0.55 2.73; Ge 0.24 -3.21 1.12"}}}, "+4": {"mean_from_its_crystal_eV": {"r²SCAN": 5.39, "r²SCAN+rVV10": 5.43, "PBEsol": 4.49}, "mean_from_the_free_atom_eV": {"r²SCAN": -2.7, "r²SCAN+rVV10": -3.13, "PBEsol": -4.98, "HSE06": -2.21, "DD-PBE0": -2.22}, "r²SCAN_lowest_sites": {"cell 1": {"from_its_crystal_eV": 5.84, "charge_correction_in_that_eV": 2.85, "film's_bonds_changed": {"made": {"Ge–S": 1}}, "neighbours_Å": "S 2.35, S 2.38, S 2.39, S 2.40, S 2.44, S 2.44", "guest's_Bader_charge_e": 0.78, "cell's_moment_μB": 0, "atoms_within_3.6_Å_of_the_guest_xyz": "S 1.26 -1.94 -0.40; S 0.98 -0.06 2.17; S 1.79 1.22 -1.02; S -2.01 -0.65 1.14; S -0.72 -0.02 -2.33; S -1.03 2.22 0.04; Ge 1.06 3.13 0.01; Ge -1.41 2.16 -2.26; Ge -1.03 -0.65 3.21; Ge 2.15 -2.07 1.75"}, "cell 2": {"from_its_crystal_eV": 4.94, "charge_correction_in_that_eV": 2.7, "film's_bonds_changed": {"broken": {"S–S": 1}, "made": {"Ge–S": 2}}, "neighbours_Å": "S 2.16, S 2.17, S 2.33, S 2.34, S 2.54", "guest's_Bader_charge_e": 0.89, "cell's_moment_μB": 0, "lowest_empty_level": {"share_on_the_guest": 0.38}, "atoms_within_3.6_Å_of_the_guest_xyz": "S -1.88 -0.96 0.49; S -0.31 1.74 -1.25; S 2.03 -0.85 0.76; S -0.30 1.41 1.84; S 0.36 -1.82 -1.73; Ge 2.55 -1.26 -1.45; Ge -2.01 0.01 2.55; Ge -1.04 3.13 0.45"}}}}, "charges_with_no_value": {"+3": "In r²SCAN a hole lies in the film, or in a new bond between its anions, in most or all of the cells."}, "doubts": ["Some of these results are doubtful; see the notes after them."], "notes_on_the_results": {"doubts": ["At charge −1 in cell 1, the guest binds to or undoes a flaw of the cell's own (Ge with 2 bonds), which may hold some of the charge, and may be rarer in a real film.", "At charge −1 in cell 2, the guest binds to or undoes a flaw of the cell's own (Ge with 3 bonds), which may hold some of the charge, and may be rarer in a real film.", "At charge 0 in cell 2, the guest binds to or undoes a flaw of the cell's own (Ge with 3 bonds), which may hold some of the charge, and may be rarer in a real film.", "At charge +1 in cell 1, in r²SCAN, r²SCAN+rVV10, PBEsol, HSE06 and DD-PBE0, a hole lies in the film, or in a new bond between its anions.", "At charge +1 in cell 1, the guest binds to or undoes a flaw of the cell's own (Ge with 2 bonds), which may hold some of the charge, and may be rarer in a real film.", "At charge +1 in cell 2, the guest binds to or undoes a flaw of the cell's own (Ge with 3 bonds), which may hold some of the charge, and may be rarer in a real film.", "At charge +1 in cell 2, the charge may only just stay at the guest, as it didn't in the search's first look, which can have been at another site.", "At charge +4 in cell 1, the guest binds to or undoes a flaw of the cell's own (Ge with 2 bonds), which may hold some of the charge, and may be rarer in a real film.", "At charge +4 in cell 2, the guest binds to or undoes a flaw of the cell's own (Ge with 3 bonds), which may hold some of the charge, and may be rarer in a real film."]}, "run_times": ["the guest's starting places, by geometry alone, 2 runs: 10 to 11 s each on 4 vCPUs (AMD EPYC 9755).", "relaxations with a learned potential, and not DFT, 24 runs (103 atoms): 2 to 22 s each on one shared H100.", "relaxations at each charge, in r²SCAN at the searches' cutoff, in our DFT code, 2 runs (103 atoms): 363 to 496 s each on one H100.", "single points in r²SCAN, then r²SCAN+rVV10, then PBEsol, with the search for lower states, in our DFT code, 12 runs (102 to 103 atoms): 80 to 1,564 s each on 8 vCPUs (AMD EPYC, AMD EPYC 9755).", "single points in HSE06, then DD-PBE0, with the search for lower states, in our DFT code, 2 runs (102 atoms): 15 to 22 s each on one H200.", "relaxations at each charge, in r²SCAN at the searches' cutoff, in our DFT code, 2 runs (103 atoms): 3,758 to 4,819 s each on 4 vCPUs (AMD EPYC 9755).", "single points in HSE06, then DD-PBE0, with the search for lower states, in our DFT code, 10 runs (103 atoms): 40 to 92 s each on one H100.", "relaxations of the film with the guest taken out, in r²SCAN at the searches' cutoff, in our DFT code, 2 runs (102 atoms): 999 to 1,892 s each on 4 vCPUs (AMD EPYC 9755).", "single points in r²SCAN, with the search for lower states, in our DFT code, 2 runs (102 atoms): 385 to 457 s each on 8 vCPUs (AMD EPYC 9755).", "the free atom in r²SCAN, in our DFT code (1 atoms): 30 s on 8 vCPUs (AMD EPYC).", "the free atom in r²SCAN+rVV10, in our DFT code (1 atoms): 38 s on 8 vCPUs (AMD EPYC).", "the free atom in PBEsol, in our DFT code (1 atoms): 22 s on 8 vCPUs (AMD EPYC).", "the free atom in HSE06, in our DFT code (1 atoms): 49 s on 8 vCPUs (AMD EPYC).", "the free atom in DD-PBE0, in our DFT code (1 atoms): 105 s on 8 vCPUs (AMD EPYC 9755).", "the guest's own crystal, relaxed in r²SCAN, in our DFT code (2 atoms): 19 s on 8 vCPUs (AMD EPYC).", "the guest's own crystal, relaxed in r²SCAN+rVV10, in our DFT code (2 atoms): 22 s on 8 vCPUs (AMD EPYC).", "the guest's own crystal, relaxed in PBEsol, in our DFT code (2 atoms): 13 s on 8 vCPUs (AMD EPYC)."]}